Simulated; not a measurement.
{"formula": "Ba2TeF2", "space_group": "I4/mmm", "property": "Seebeck coefficient against doping and temperature", "of": {"carriers": "holes"}, "method": {"name": "Boltzmann equation at a constant relaxation time, on HSE06's bands with spin–orbit coupling, as our own script fitted them to its levels and r²SCAN's", "program": "The DFT code and BoltzTraP2 26.3.1", "known_error": "In our only tests with gaps over 1 eV in r²SCAN, on three oxides and TiCoSb, whose gaps reach 2.2 eV, it fell short of all 14 measured coefficients, typically by a third."}, "notes": ["BoltzTraP2 interpolated the bands from 316 k-points that symmetry leaves distinct, and misses further points near the edges by about 1 meV.", "Each mass is that of one parabolic band with as many holes and the same conductivity or Seebeck coefficient.", "While one sign of carrier conducts, the coefficient depends on how the relaxation time changes with energy, and not on its length. The second set of values has scattering in proportion to the density of states, which in doped crystals missed measurements by more, nearly always falling short, and sometimes had the wrong sign.", "Doping only moves the Fermi level in the static crystal's bands, which is crude at 10²¹ per cm³. Phonon drag and polarons are left out, and whether the crystal can be so doped or so heated isn't calculated.", "The remaining notes are on the crystal's structure and ground state.", "The gap in r²SCAN+rVV10 is typically 20 to 30% too narrow, by our tests.", "With spin–orbit coupling a gap in r²SCAN+rVV10 is usually too narrow, so it needn't be nearer the real one than the gap without."], "caution": "Some of these results are doubtful; see the notes after them.", "structure": {"cell": {"a": 4.364, "c": 13.847}, "sites": [["Ba", "4e", 0, 0, 0.3568], ["Te", "2a", 0, 0, 0], ["F", "4d", 0, 0.5, 0.25]], "relaxed_in": "r²SCAN+rVV10", "starting_structure": "a calculated one from the Alexandria database"}, "values": {"net_doping_per_cm3": [1e+18, 1e+19, 1e+20, 1e+21], "seebeck_coefficient_microvolt_per_K": {"300 K": [539, 342, 151, 101], "600 K": [657, 460, 272, 146], "900 K": [737, 539, 345, 175]}, "seebeck_coefficient_with_scattering_by_density_of_states_microvolt_per_K": {"300 K": [510, 313, 121, 3], "600 K": [584, 386, 192, 70], "900 K": [654, 456, 263, 121]}, "seebeck_coefficient_by_axis_microvolt_per_K": {"a": {"300 K": [540, 342, 151, 101], "600 K": [657, 460, 272, 146], "900 K": [737, 539, 345, 175]}, "c": {"300 K": [470, 275, 133, 126], "600 K": [700, 504, 329, 132], "900 K": [748, 550, 354, 146]}}, "conductivity_over_relaxation_time_1e18_per_ohm_m_s": {"300 K": [0.037, 0.37, 3.5, 26], "600 K": [0.031, 0.31, 3.0, 26], "900 K": [0.028, 0.28, 2.7, 25]}, "conductivity_over_relaxation_time_by_axis_1e18_per_ohm_m_s": {"a": {"300 K": [0.055, 0.55, 5.2, 39], "600 K": [0.047, 0.46, 4.5, 39], "900 K": [0.042, 0.42, 4.1, 38]}, "c": {"300 K": [9e-05, 0.00084, 0.0049, 0.14], "600 K": [7.3e-05, 0.00072, 0.0072, 0.098], "900 K": [7.5e-05, 0.00075, 0.0075, 0.077]}}, "fermi_level_below_the_valence_band_top_eV": {"300 K": [-0.11, -0.04, 0.03, 0.19], "600 K": [-0.27, -0.15, -0.02, 0.16], "900 K": [-0.46, -0.28, -0.09, 0.13]}, "conductivity_mass_in_electron_masses": {"300 K": [0.76, 0.77, 0.81, 1.1], "600 K": [0.91, 0.91, 0.94, 1.1], "900 K": [1.0, 1.0, 1.0, 1.1]}, "seebeck_mass_in_electron_masses": {"300 K": [1.4, 1.4, 1.3, 3.6], "600 K": [1.8, 1.8, 1.9, 2.9], "900 K": [2.2, 2.2, 2.3, 2.6]}, "highest_power_factor_over_relaxation_time_1e10_W_per_m_K2_s": {"300 K": 26, "600 K": 56, "900 K": 78}, "doping_at_that_power_factor_per_cm3": {"300 K": 1e+21, "600 K": 1e+21, "900 K": 1e+21}, "seebeck_coefficient_at_that_power_factor_microvolt_per_K": {"300 K": 101, "600 K": 146, "900 K": 175}, "gap_of_these_bands_eV": 2.93}, "ground_state": {"method": "r²SCAN+rVV10", "program": "dft", "energy_above_hull_meV_per_atom": 0, "magnetic_order": "none"}, "notes_on_the_results": {"notes": ["The bands are r²SCAN's, corrected by a fit to HSE06's own levels at 50 k-points. Near the edges the fit misses a point that is left out of it by about 1 meV, on average.", "The bands have a gap of 2.93 eV, against a gap of 2.47 eV in r²SCAN with spin–orbit coupling.", "Within 0.3 eV of their top, the valence bands have maxima at Γ (one valley).", "The values without an axis are for grains of all orientations side by side. It can conduct under 5% as well along c as it does at best, so the coefficient there is of little use.", "The highest power factor is sought among the dopings of 10¹⁷ to 10²¹ per cm³ that give the coefficient the carriers' own sign, and leave the Fermi level within 0.5 eV of the gap. At 300, 600 and 900 K it is still rising at one of those limits."]}, "run_times": {"this_property": ["r²SCAN single point, 2 runs (5 atoms): 5 s (64 k-points) and 7 s (288 k-points) on 4 vCPUs (AMD EPYC).", "r²SCAN single point with band energies, 4 runs (5 atoms, 64 k-points): from 5 s (bands at 13 k-points) to 7 s (bands at 55 k-points) on 4 vCPUs (AMD EPYC), summing to 22 s.", "r²SCAN+SOC single point with band energies, 3 runs (5 atoms, 64 k-points): from 9 s (bands at 12 k-points) to 24 s (bands at 24 k-points) on 4 vCPUs, summing to 47 s.", "r²SCAN+SOC single point with band energies, 2 runs (5 atoms, 64 k-points): 15 s (bands at 124 k-points) and 15 s (bands at 162 k-points) on 16 vCPUs (AMD EPYC).", "Gaussian-process model of a hybrid's correction to the bands, 3 runs: 1 to 2 s each on 4 vCPUs (Intel Xeon), summing to 5 s.", "HSE06+SOC single point with band energies, 2 runs (5 atoms, 75 k-points, light settings): 47 s (bands at 21 k-points) and 49 s (bands at 17 k-points) on 16 vCPUs (AMD EPYC).", "BoltzTraP2, band interpolation and Boltzmann transport (5 atoms, 5 bands, 316 irreducible k-points): 5 s on 4 vCPUs (Intel Xeon).", "BoltzTraP2, band interpolation and search for valleys (5 atoms, 5 bands, 316 irreducible k-points): 3 s on 4 vCPUs (Intel Xeon).", "Together these used 40 vCPU-minutes."]}}